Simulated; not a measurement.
{"formula": "La3Ni8Zn", "space_group": "R3m", "property": "plasma frequency and Fermi velocity", "method": {"name": "r²SCAN", "program": "The DFT code and BoltzTraP2 26.3.1", "known_error": "In our tests on 28 metals, its plasma frequencies missed the measured ones by 13% in the median and were mostly too high, most of all in the magnets Fe and FeSn, at 1.7 and 2.6 times the measured."}, "notes": ["BoltzTraP2 interpolated the bands from 132 irreducible k-points. The sums over the Fermi surface are at 300 K, without spin–orbit coupling. The plasma frequency is Drude's, unscreened. All electrons are taken to have one mean free path λ, which isn't calculated. Correlations that make electrons heavier are left out."], "values": {"plasma_frequency_eV": 1.99, "rms_fermi_velocity_1e5_m_per_s": 2.08, "resistivity_times_mean_free_path_1e-16_ohm_m2": 28.1, "lowest_plasma_frequency_eV": 1.41, "highest_plasma_frequency_eV": 2.22, "resistivity_times_mean_free_path_along_best_axis_1e-16_ohm_m2": 22.8, "resistivity_times_mean_free_path_along_worst_axis_1e-16_ohm_m2": 52.9}, "structure": {"cell": {"a": 5.039, "c": 24.964}, "sites": [["La", "3a", 0, 0, 0], ["La", "3a", 0, 0, 0.1282], ["La", "3a", 0, 0, 0.5158], ["Ni", "3a", 0, 0, 0.3171], ["Ni", "3a", 0, 0, 0.8186], ["Ni", "9b", 0.1689, 0.8311, 0.3987], ["Ni", "9b", 0.1679, 0.8321, 0.904], ["Zn", "3a", 0, 0, 0.6385]], "relaxed_in": "r²SCAN", "starting_structure": "a calculated one from the Alexandria database"}, "ground_state": {"method": "r²SCAN", "program": "dft", "energy_above_hull_meV_per_atom": 37, "magnetic_order": "none"}, "notes_on_the_results": {"notes": ["The plasma frequency is 2.22 eV in the ab plane and 1.41 along c, with a root mean square of 1.99. On their own k-mesh, these sums have 0.53 states per eV and atom at the Fermi level.", "The resistivity times λ is 22.8 × 10⁻¹⁶ Ω m² in the ab plane and 52.9 along c, with a harmonic mean of 28.1."]}, "run_times": {"this_property": ["r²SCAN single point with band energies (12 atoms, 256 k-points, bands at 58 k-points): 27 s on 4 vCPUs (Intel Xeon).", "r²SCAN single point with band energies, 2 runs (12 atoms, 256 k-points): 15 s (bands at 132 k-points) and 50 s (bands at 320 k-points) on 16 vCPUs (AMD EPYC).", "BoltzTraP2, band interpolation and Boltzmann transport, 2 runs (12 atoms, 9 bands): 3 s (58 irreducible k-points) and 3 s (132 irreducible k-points) on 4 vCPUs (AMD EPYC).", "Together these used 20 vCPU-minutes."]}}